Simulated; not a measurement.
{"formula": "CrHf3Se6", "space_group": "R-3", "property": "Bader charges", "method": {"name": "r²SCAN, with Bader's analysis of the density", "program": "our DFT code", "known_error": "In our tests on over 100 crystals, our DFT code's and VASP's mean charges of an element differed by 0.01 e in the median, and by about 0.3 e at most, in perchlorates, where our DFT code's match a calculation with all the electrons."}, "notes": ["A Bader charge is not an oxidation state: in a salt it's usually smaller, and in an alloy it also counts how the atoms share the space.", "Our own script averages the atoms' charges, and gives any maximum of the density on a bond between two like atoms of a non-metal or metalloid to those atoms.", "Electrons between the atoms, as in an electride, count as an atom's unless the density has a maximum there.", "The values leave out spin–orbit coupling.", "The remaining notes are on the crystal's structure and ground state.", "Without a U, r²SCAN can turn an insulating sulfide or selenide with moments into a metal, as r²SCAN did GaV₄S₈ in our tests, though most such metals had no gap in HSE06 either.", "r²SCAN can give a metal moments that are too large, or that the real one lacks, and can choose the wrong order.", "r²SCAN puts the magnetic metals Cr, Fe and Co too low in energy beside many of their compounds, so this crystal's energy above the hull may be too high."], "structure": {"cell": {"a": 6.457, "c": 19.231}, "sites": [["Cr", "3a", 0, 0, 0], ["Hf", "3b", 0, 0, 0.5], ["Hf", "6c", 0, 0, 0.1691], ["Se", "18f", 0.0015, 0.3331, 0.5835]], "relaxed_in": "r²SCAN", "starting_structure": "a calculated one from the Alexandria database"}, "values": {"mean_charges_e": {"Cr": 1.04, "Hf": 1.95, "Se": -1.15}, "mean_basin_volumes_Å3": {"Cr": 12.7, "Hf": 13.5, "Se": 29.7}}, "ground_state": {"method": "r²SCAN", "program": "our DFT code", "energy_above_hull_meV_per_atom": 43, "magnetic_order": "antiferromagnetic"}, "run_times": {"this_property": ["Our DFT code, r²SCAN single point with Bader charges (20 atoms, 242 k-points, spin-polarised): 77 s on 16 vCPUs (AMD EPYC)."]}}